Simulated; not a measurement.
{"material": "Ni2ZrIn", "space_group": "Fm-3m (225)", "method": "Plane-wave PAW DFT in our DFT code, on a perfect, fully ordered crystal, which may really be disordered, or stable only at another pressure or temperature. The main method, r²SCAN, relaxed it at 0 K within its space group, and searched its primitive cell for a lower electronic or magnetic state. Its Fermi surface is in r²SCAN, PBEsol, LAK (the meta-GGA of Lebeda, Aschebrock and Kümmel), HSE06 and r²SCAN with spin–orbit coupling, all from that structure and any moments, with no further search. Spin–orbit coupling is left out unless it's named. The interpolated bands were cut into sheets at a row of energies, for a thermal mean at 295 K, and Chambers's formula was summed over the electrons' semiclassical orbits on them, without magnetic breakdown. Except in any section on phonons, the scattering isn't calculated. Every state is assumed to have either the same mean free path λ or the same relaxation time, whose size then cancels from the weak-field Hall coefficient.", "definitions": "The Hall tensor R is that of E = (R B) × J, and is negative for electrons. Its mean is a third of its trace. The Hall density is 1/|eR|, from that mean, and counts the carriers only for a single round pocket. ρλ is the resistivity times an equal path, and its mean is that of the mean conductivity. The Hall mobility is the size of the mean R over the mean resistivity, so in an anisotropic metal it mixes directions. It's left out where the anisotropy is extreme, or puts it above the mobility for every choice of axes. The ballistic conductance is per area of the named plane. x lies along a, y in the plane of a and b, and z at right angles to both.", "tests": "Our tests, as shares of a Hall tensor's largest component (or of 0.5e-10 m³/C, if that is more), for assumed scattering: in the main method, finer meshes and sheets moved about 4,000 metals' tensors at 0 K by a median 0.3%, about one in 100 by over 10%, and the worst by 56%. Our own sum over the triangles stands in for the orbits where the usual sheets failed, where ρλ differs over tenfold between directions, or where the tensors at 0 and 295 K lie very far apart. In PBEsol, VASP with BoltzTraP2 repeated 131 cells of up to 8 atoms within a median 2.5% for equal paths and 5% for equal times, though a tenth were over about 20% off, and the worst 73%. The finer settings moved the mean transverse magnetoresistance at 100 T nm by a median 0.3% of itself and up to 20%, where it's over 0.001%. HSE06's k-mesh is twice as coarse as the others', and neither it nor the phonons' meshes were tested.", "lab_check": "Our Hall coefficients missed their lab check, which was fixed beforehand for equal paths. In 15 nonmagnetic compounds at room temperature, two of them silicides and none an aluminide, the main method's differed from the measured ones by a median 59%, with one sign wrong, and 5 of 14 elements' signs were wrong too. For equal times the compounds' differed by 57%, with no sign wrong. With the phonons' own scattering they differed by 39%, with no sign wrong, in the 14 that gave a value. Most of the measurements are of films or were read off figures, and three doubtful ones were left out. Other studies of three of our worst misses, which we looked for only afterwards, differ from those used by up to tenfold and lie nearer to ours, so these figures may overstate our errors up to twofold.", "series": ["Crystals in Fm-3m with 1 In, 1 Zr and 2 X in the primitive cell: Hall coefficients", "Crystals in Fm-3m with 1 In, 2 Ni and 1 X in the primitive cell: Hall coefficients", "Crystals in Fm-3m with 2 Ni, 1 Zr and 1 X in the primitive cell: Hall coefficients"], "doubts": ["Some of these results are doubtful; see the notes after them."], "with_the_phonons'_scattering": {"method": "The linearised Boltzmann equation was solved at 295 K, at each functional's own 0 K lattice and without spin–orbit coupling, with harmonic phonons and their couplings from density-functional perturbation theory. It leaves out thermal expansion, anharmonicity, defects and all other scattering. The mean free path is ρλ over the resistivity, averaged over three axes.", "by_method": {"r²SCAN": {"Hall_coefficient_1e-10_m3_C": -0.649, "resistivity_uohm_cm": 48.1, "mean_free_path_nm": 2.21, "Hall_mobility_cm2_V_s": 1.3, "cell_lengths_A": [6.269, 6.269, 6.269]}, "PBEsol": {"Hall_coefficient_1e-10_m3_C": -0.551, "resistivity_uohm_cm": 45.1, "mean_free_path_nm": 2.32, "Hall_mobility_cm2_V_s": 1.2, "cell_lengths_A": [6.231, 6.231, 6.231]}, "RPBE": {"Hall_coefficient_1e-10_m3_C": -0.373, "resistivity_uohm_cm": 45.7, "mean_free_path_nm": 2.37, "Hall_mobility_cm2_V_s": 0.82, "cell_lengths_A": [6.377, 6.377, 6.377]}}, "the_resistivity's_lab_check": "This method missed its lab check. At room temperature the main method differed from the measured phonon-limited resistivities of 10 compounds by a factor of 1.6 on average (7 too low). Studies of one compound can differ by 70%. It differed from 16 less certain values, most of which include defects' resistance, by a factor of 1.9 on average (15 too low)."}, "Hall_coefficient_at_295_K_for_assumed_scattering_1e-10_m3_C": {"r²SCAN": {"equal_mean_free_paths": 0.002, "equal_relaxation_times": 0.102}, "PBEsol": {"equal_mean_free_paths": 0.049, "equal_relaxation_times": 0.082}, "LAK": {"equal_mean_free_paths": -0.042, "equal_relaxation_times": 0.166}, "HSE06": {"equal_mean_free_paths": 0.218, "equal_relaxation_times": 0.64}, "r²SCAN with spin–orbit coupling": {"equal_mean_free_paths": -0.003, "equal_relaxation_times": 0.099}}, "its_mean_for_equal_paths": {"sign": "It's within 0.05e-10 m³/C of zero in at least one method, so its sign is unsure.", "range_across_methods_1e-10_m3_C": 0.26, "as_percent_of_their_mean_size": 410.0}, "by_band_in_r²SCAN_for_equal_paths": {"about": "The bands near the Fermi level, upwards in energy, but for those with next to no part. Two that a screw axis sticks together on a face of the zone count as one.", "bands": [{"percent_of_the_conductivity": 11.0, "part_of_the_mean_Hall_coefficient_1e-10_m3_C": 1.5}, {"percent_of_the_conductivity": 75.6, "part_of_the_mean_Hall_coefficient_1e-10_m3_C": -0.386}, {"percent_of_the_conductivity": 13.4, "part_of_the_mean_Hall_coefficient_1e-10_m3_C": -1.11}]}, "magnetoresistance": {"about": "The rise of the resistivity in a field, in % and to no finer than 0.001, for equal paths. It depends only on the field times the path. A mean is over fields and currents along x, y and z. These values have no lab check.", "transverse_mean": {"r²SCAN": {"100 T nm": 1.5, "1000 T nm": 43.0}, "PBEsol": {"100 T nm": 1.6, "1000 T nm": 44.0}, "LAK": {"100 T nm": 1.5, "1000 T nm": 42.0}, "HSE06": {"100 T nm": 1.7, "1000 T nm": 43.0}, "r²SCAN with spin–orbit coupling": {"100 T nm": 1.5, "1000 T nm": 43.0}}, "longitudinal_mean": {"r²SCAN": {"100 T nm": 1.1, "1000 T nm": 17.0}, "PBEsol": {"100 T nm": 1.1, "1000 T nm": 18.0}, "LAK": {"100 T nm": 1.0, "1000 T nm": 15.0}, "HSE06": {"100 T nm": 1.2, "1000 T nm": 18.0}, "r²SCAN with spin–orbit coupling": {"100 T nm": 1.0, "1000 T nm": 17.0}}}, "Fermi_surface": {"r²SCAN": {"rho_lambda_1e-16_ohm_m2": 10.6, "mean_speed_1e5_m_s": 3.82, "ballistic_conductance_1e15_S_m2": {"(001)": 0.644, "(110)": 0.7, "(111)": 0.752}}, "PBEsol": {"rho_lambda_1e-16_ohm_m2": 10.6, "mean_speed_1e5_m_s": 3.65, "ballistic_conductance_1e15_S_m2": {"(001)": 0.647, "(110)": 0.702, "(111)": 0.755}}, "LAK": {"rho_lambda_1e-16_ohm_m2": 10.8, "mean_speed_1e5_m_s": 3.69, "ballistic_conductance_1e15_S_m2": {"(001)": 0.628, "(110)": 0.69, "(111)": 0.738}}, "HSE06": {"rho_lambda_1e-16_ohm_m2": 11.6, "mean_speed_1e5_m_s": 4.63, "ballistic_conductance_1e15_S_m2": {"(001)": 0.595, "(110)": 0.645, "(111)": 0.682}}, "r²SCAN with spin–orbit coupling": {"rho_lambda_1e-16_ohm_m2": 10.7, "mean_speed_1e5_m_s": 3.8, "ballistic_conductance_1e15_S_m2": {"(001)": 0.642, "(110)": 0.697, "(111)": 0.748}}}, "at_0_K": {"Hall_coefficient_1e-10_m3_C": {"r²SCAN": {"equal_mean_free_paths": -0.018, "equal_relaxation_times": 0.059}}, "largest_change_of_a_component_with_finer_meshes_and_sheets_in_r²SCAN": {"equal_mean_free_paths": {"1e-10_m3_C": 0.0, "percent_of_the_largest_component": 1.5}, "equal_relaxation_times": {"1e-10_m3_C": 0.004, "percent_of_the_largest_component": 6.1}}}, "second_code": {"method": "VASP 6.6.1's PBEsol bands on the same structure, interpolated by BoltzTraP2 and summed at 295 K by our own code. That interpolation converges slowly where bands cross, so its values on a coarser mesh are given too.", "Hall_coefficient_1e-10_m3_C_from_2480_distinct_k_points": {"equal_mean_free_paths": 0.059, "equal_relaxation_times": 0.108}, "Hall_coefficient_1e-10_m3_C_from_1156_distinct_k_points": {"equal_mean_free_paths": 0.07, "equal_relaxation_times": 0.223}, "largest_difference_from_dft's_PBEsol_as_percent_of_its_largest_component": {"equal_mean_free_paths": 20.0, "equal_relaxation_times": 32.0}}, "copper_calculated_likewise": {"Hall_coefficient_at_295_K_1e-10_m3_C": {"with_the_phonons'_scattering": {"r²SCAN": -0.399, "PBEsol": -0.389, "RPBE": -0.477}, "equal_mean_free_paths": {"r²SCAN": -0.357, "PBEsol": -0.358, "LAK": -0.35, "HSE06": -0.375}, "equal_relaxation_times": {"r²SCAN": -0.452, "PBEsol": -0.453, "LAK": -0.444, "HSE06": -0.472}}, "transverse_magnetoresistance_at_100_T_nm_percent": {"r²SCAN": 0.027, "PBEsol": 0.027, "LAK": 0.027, "HSE06": 0.028}}, "structure_in_r²SCAN": {"conventional_cell": {"lengths_A": [6.2692, 6.2692, 6.2692], "angles_deg": [90.0, 90.0, 90.0]}, "primitive_vectors_A": [[0.0, 3.1346, 3.1346], [3.1346, 0.0, 3.1346], [3.1346, 3.1346, 0.0]], "fractional_sites": [["Ni", 0.25, 0.25, 0.25], ["Ni", 0.75, 0.75, 0.75], ["Zr", 0.0, 0.0, 0.0], ["In", 0.5, 0.5, 0.5]]}, "notes_on_the_results": {"doubts": ["In HSE06 the program warned of a possible lower state, with a gap or unpaired spins, though true metals can get that warning too. None was searched for.", "The mean Hall coefficient's sign depends on the scattering: r²SCAN's for equal paths is the opposite of that for the phonons' own scattering in r²SCAN, PBEsol and RPBE, and so may be wrong.", "In r²SCAN its bands' parts of the mean Hall coefficient for equal paths nearly cancel, so unequal scattering could change even its sign."]}, "run_times": ["r²SCAN relaxation of the crystal, with a search for lower electronic states, in our DFT code (4 atoms): 26 s on 32 vCPUs (AMD EPYC).", "r²SCAN Fermi sheets at 295 K, with their orbits in a magnetic field, in our DFT code (4 atoms): 355 s on 16 vCPUs (Intel Xeon).", "r²SCAN Fermi sheets at 0 K, with their orbits in a magnetic field, in our DFT code, 2 runs (4 atoms): 49 to 109 s each on 16 vCPUs (AMD EPYC 9755).", "PBEsol Fermi sheets at 295 K, with their orbits in a magnetic field, in our DFT code (4 atoms): 222 s on 16 vCPUs (AMD EPYC).", "LAK Fermi sheets at 295 K, with their orbits in a magnetic field, in our DFT code (4 atoms): 248 s on 16 vCPUs (Intel Xeon).", "HSE06 Fermi sheets at 295 K, with their orbits in a magnetic field, in our DFT code (4 atoms): 390 s on 16 vCPUs (Intel Xeon).", "r²SCAN with spin–orbit coupling Fermi sheets at 295 K, with their orbits in a magnetic field, in our DFT code (4 atoms): 215 s on 16 vCPUs (Intel Xeon).", "r²SCAN phonons and their Hall coefficient, in our DFT code (4 atoms): 581 s on 32 vCPUs (AMD EPYC).", "PBEsol relaxation of the crystal, with a search for lower electronic states, in our DFT code (4 atoms): 25 s on 32 vCPUs (Intel Xeon).", "PBEsol phonons and their Hall coefficient, in our DFT code (4 atoms): 932 s on 32 vCPUs (AMD EPYC 9755).", "RPBE relaxation of the crystal, with a search for lower electronic states, in our DFT code (4 atoms): 31 s on 32 vCPUs (AMD EPYC 9755).", "RPBE phonons and their Hall coefficient, in our DFT code (4 atoms): 817 s on 32 vCPUs (Intel Xeon)."]}